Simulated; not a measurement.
{"formula": "NaSbBr4", "space_group": "C2", "property": "spin–orbit splittings at the band edges", "method": {"name": "r²SCAN with spin–orbit coupling", "program": "dft", "known_error": "In our tests on 11 semiconductors with no atom heavier than tellurium, r²SCAN's split-off energies were typically 5% under the measured ones (in Carrier and Wei, arXiv:cond-mat/0403409), while its gaps are usually too narrow, and its spin splittings have had only one test against measurement (Sakano et al., arXiv:1205.3005)."}, "notes": ["The bands, and so the gap, were made self-consistent with spin–orbit coupling, with no atom moved.", "Coordinates of k are in the reciprocal axes of the conventional cell.", "The remaining notes are on the crystal's structure and ground state.", "The gap of a halide in r²SCAN+rVV10 is typically 25 to 35% too narrow, by our tests.", "With spin–orbit coupling a gap in r²SCAN+rVV10 is usually too narrow, so it needn't be nearer the real one than the gap without."], "caution": "The crystal's structure or ground state is in some doubt; see the notes after the results.", "structure": {"cell": {"a": 12.692, "b": 4.198, "c": 7.243, "beta": 99.87}, "sites": [["Na", "2a", 0, 0, 0], ["Sb", "2b", 0, 0.4905, 0.5], ["Br", "4c", 0.1243, 0.4975, 0.8554], ["Br", "4c", 0.1312, 0.0674, 0.3837]], "relaxed_in": "r²SCAN+rVV10", "starting_structure": "a calculated one from the Alexandria database"}, "values": {"r²SCAN_gap_without_the_coupling_eV": 2.42, "r²SCAN_gap_with_the_coupling_eV": 2.29, "valence_top_at": "near k = (0.02, 0.19, 0.48)", "conduction_bottom_at": "near k = (0.67, 0, 0.04)", "valence_spin_splitting_meV": 8, "conduction_spin_splitting_meV": 34}, "ground_state": {"method": "r²SCAN+rVV10", "program": "dft", "energy_above_hull_meV_per_atom": 28, "magnetic_order": "none"}, "notes_on_the_results": {"notes": ["Without the coupling, neither edge is a threefold level that lies clear of the other bands, so no split-off energy is given.", "Spins at the valence edge: the band's two branches lie 7.8 meV apart. The edge is a valley away from the k-points at which time reversal makes them meet, so it has no linear coefficient. Of such points the band comes nearest to the edge at the zone-boundary point k = (0.5, 0.5, 0), 25 meV lower, near which its branches part by 2αk, with α of 0.05 eV Å roughly along [1 3 3], under 0.05 roughly along [1 −3 1], and next to nothing at right angles to both.", "Spins at the conduction edge: the band's two branches lie 34 meV apart. The edge lies 0.165 Å⁻¹ from the zone-boundary point k = (1, 0, 0), where time reversal makes them meet, and 21 meV lower than the band there. The mean of the two branches is lower at the edge too, and without the coupling the edge already lies 0.30 Å⁻¹ from that point. So it has been moved by something besides the splitting, and no linear coefficient describes it. Close to that point the band's branches part by 2αk, with α of 0.19 eV Å along [1 0 −1] and next to nothing across it, which doesn't count as the edge's.", "The remaining notes are on the crystal's structure and ground state.", "Another structure of this formula, one from Alexandria in space group C2/c, lies 8 meV per atom below the crystal."]}, "run_times": {"this_property": ["r²SCAN single point, 2 runs (6 atoms): 8 s (60 k-points) and 16 s (200 k-points) on 4 vCPUs (Intel Xeon).", "r²SCAN single point with band energies, 3 runs (6 atoms, 60 k-points): from 8 s (bands at 22 k-points) to 14 s (bands at 104 k-points) on 4 vCPUs (Intel Xeon), summing to 35 s.", "r²SCAN+SOC single point with band energies (6 atoms, 60 k-points, with a search for the band edges over many further k-points): 18 s on 16 vCPUs (Intel Xeon).", "Together these used 8.7 vCPU-minutes."]}}